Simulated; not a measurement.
{"step": "CH3C(CH2)C(CH3)CH3* → dmbd* + H*", "abbreviations": {"dmbd": "2,3-dimethylbutadiene, C6H10"}, "face": "RuAl(100)", "about": "Part of a network of reactions for the thermal atomic layer deposition of RuAl on itself. The slab was cut from the crystal at rev-vdW-DF2's lattice (a = 2.993 Å), and is 8.8 Å thick, with its lowest 57% of atoms held and Al outermost. In rev-vdW-DF2 it had the lowest surface energy of 8 endings of 5 low-index faces that aren't polar, each in its smallest cell, at chemical potentials midway between those of the film's equilibria with its two neighbouring solids. In rev-vdW-DF2's tests of this slab with Cl, CO and an adatom, a finer k-mesh than the energies' moved an energy of adsorption by up to 0.02 eV (0.9%), a wider cell (where the site was the same) by 0.02 eV (0.9%), and more held layers by 0.02 eV (1.2%), where the percentages are of those energies' mean size.", "method": "Plane-wave PAW DFT in our DFT code. rev-vdW-DF2 made the structures and vibrations, from starts that learned potentials proposed, and r²SCAN+rVV10, optB88-vdW and RPBE are single points on those structures. optB88-vdW is close kin to rev-vdW-DF2, so their agreement shows little, and RPBE has no dispersion, so it binds large fragments too weakly. A star marks what is adsorbed. Each fragment is alone in its cell on a clean face, where a film that grows is crowded and rough. Energies are electronic, with no zero-point energy unless they say so. The slab is Al48Ru36, with its lowest 48 atoms held, in a cell of 1.07 nm² by 27.5 Å, with a dipole correction. Its k-mesh is 2×2 shifted for structures and 3×3 for energies, which are extrapolated from a Gaussian smearing of 0.2 eV. Each energy had a search for lower electronic states. rev-vdW-DF2's also tested for a magnet, and the other methods have spin only where it found one. Wavenumbers are with the slab held still, so by the reduced mass the stretch of a bond to one of its atoms is too low, by up to about half where that atom is much the lighter. Reactants and products are each at their lowest found, and apart, from runs that aren't among those timed here. Atoms count as bonded within 1.22 times the sum of their covalent radii plus 0.1 Å, and hollows of different stacking aren't told apart.", "search": "The learned potential PET-MAD began 18 scans and 40 guesses with the bonds half made, and refined the lowest, which it also tried at 24 other places. Another learned potential climbed from 32 copies of the lowest tops. DFT tried 2 of the lowest paths, and a lower one may exist. Moves between sites and conformers are taken to be faster than the step. One calculator jumped between all these structures, which is the likely cause of any warning on its trajectory's energy.", "known_errors": ["Against 15 barriers of small molecules on Ru, Rh, Ir and NiAl, derived from measurements (three are those of functionals that match molecular beams, one of them RPBE), the mean absolute error was 0.41 eV (46% of the mean size) in rev-vdW-DF2, 0.50 (55%) in r²SCAN+rVV10, 0.35 (39%) in optB88-vdW and 0.16 (18%) in RPBE. On average rev-vdW-DF2 put the 7 from the gas 0.56 eV (77%) too low, the 5 splittings on the surface 0.29 eV (31%) too low and the 3 recombinations 0.28 eV (22%) too high. In rev-vdW-DF2, 29 differences between them of over 0.2 eV (0.87 on average) were 58% off, and 86% had the right sign. So rev-vdW-DF2 missed our pass mark (0.2 eV and 25%, with differences under 50% off and 85% right in sign). RPBE met it. Trends between faces are barely tested. No measured case had a halogen, a precursor or a large ligand, or was on Mo or a silicide.", "A random 162 steps were searched again on PET-MAD alone, about three times as hard and from another seed. In rev-vdW-DF2 its top was over 0.1 eV lower (about 14% of a typical barrier) in 24, and that much higher in 11. Only 10 of the lower ones were converged saddles that lead to the products, and those were at most 0.5 eV lower.", "As a test of the program alone, VASP made r²SCAN+rVV10 single points on the same structures for 1099 steps of smaller fragments without spin. Its barriers differed from our DFT code's by a mean 0.004 eV (0.6% of their mean size), and by at most 0.03."], "outcome": "The top is a saddle that was converged on DFT's forces, with a negative curvature along its mode. DFT relaxations from its two sides gave the structures before and after it. Those could stop at 0.05 eV/Å, so either may be a shelf and no true minimum.", "top_above_the_reactants_eV": {"rev-vdW-DF2": 1.16, "r²SCAN+rVV10": 1.2, "optB88-vdW": 1.24, "RPBE": 1.28, "range": "0.12 eV, 10% of their mean size (0.08 eV without RPBE)"}, "reaction_energy_eV": {"rev-vdW-DF2": -0.07, "r²SCAN+rVV10": 0.15, "optB88-vdW": -0.16, "RPBE": -0.09, "range": "0.31 eV, 264% of their mean size (0.31 eV without RPBE)", "signs": "differ"}, "rates": {"about": "By transition-state theory, at kT/h over the highest in free energy of the top and the two sides, with no tunnelling, diffusion or count of equivalent paths. Where two fragments meet, a constant is per site, and is to be multiplied by both coverages. The adsorbate's atoms vibrate harmonically on a rigid slab, with imaginary modes and those under 50 cm⁻¹ raised to that, which understates the entropy of what is loosely bound.", "°C": [200, 300, 400], "forward": {"rev-vdW-DF2_zero_point_change_to_the_top_eV": -0.16, "rev-vdW-DF2_prefactor_over_the_top_at_300_°C_per_s": "3.2e+12", "log10_rate_constant_per_s": {"rev-vdW-DF2": [1.8, 3.7, 5.0], "r²SCAN+rVV10": [1.4, 3.4, 4.8], "optB88-vdW": [1.0, 3.0, 4.5], "RPBE": [0.6, 2.7, 4.2], "range": [1.2, 1.0, 0.8], "range_without_RPBE": [0.8, 0.7, 0.5]}}, "backward": {"rev-vdW-DF2_zero_point_change_to_the_top_eV": -0.03, "rev-vdW-DF2_prefactor_over_the_top_at_300_°C_per_s": "9.3e+12", "log10_rate_constant_per_s": {"rev-vdW-DF2": [0.0, 2.3, 3.9], "r²SCAN+rVV10": [2.0, 4.0, 5.3], "optB88-vdW": [-1.7, 0.9, 2.7], "RPBE": [-1.3, 1.2, 3.0], "range": [3.7, 3.1, 2.6], "range_without_RPBE": [3.7, 3.1, 2.6]}}}, "in_rev-vdW-DF2": {"apart": {"CH3C(CH2)C(CH3)CH3*": "C to 1 Al (×2)", "dmbd*": "C to 1 Al (×2)", "H*": "H to 1 Al"}, "along_the_path": {"before": {"eV_against_the_top_on_the_structures_mesh": -1.15, "parting_C14–H16_Å": 1.1, "bonded": "C to 1 Al (×2)"}, "top": {"eV_against_the_top_on_the_structures_mesh": 0.0, "parting_C14–H16_Å": 1.49, "bonded": "C to 1 Al (×3); H to 1 Al"}, "after": {"eV_against_the_top_on_the_structures_mesh": -1.26, "parting_C14–H16_Å": 2.44, "bonded": "C to 1 Al (×2); H to 1 Ru"}}, "at_the_top": {"bonds_to_the_slab_Å": {"C1–Al(s)": [2.09], "C9–Al(s)": [2.51], "C14–Al(s)": [2.35], "H16–Al(s)": [1.78]}, "own_bonds_Å": {"C1–C4": 1.46, "C4–C5": 1.51, "C4–C9": 1.4, "C9–C10": 1.52, "C9–C14": 1.49}, "bader_charge_e": -1.36, "bader_charges_e": {"C1": -0.54, "C4": -0.06, "C5": 0.01, "C9": -0.21, "C10": 0.02, "C14": -0.35}, "work_function_eV": {"clean": 3.36, "with_it": 3.23}, "largest_move_of_a_slab_atom_Å": 0.25, "wavenumbers_cm-1": "1381i 73 84 113 153 161 166 175 249 333 338 408 425 453 494 550 616 649 712 861 876 913 975 980 993 1004 1012 1051 1160 1171 1261 1340 1353 1380 1409 1416 1421 1428 1447 1479 1508 2901 2907 2910 2938 2957 2960 2965 2989 2996 3005", "structure_Å": "C1 0.00 0.00 2.31; H2 0.22 -0.96 2.81; H3 -1.02 0.32 2.57; C4 1.03 1.01 2.59; C5 2.34 0.47 3.10; H6 2.32 0.46 4.20; H7 3.21 1.08 2.80; H8 2.50 -0.56 2.76; C9 0.82 2.38 2.49; C10 1.81 3.37 3.08; H11 1.64 4.38 2.66; H12 1.69 3.44 4.17; H13 2.86 3.11 2.88; C14 -0.55 2.90 2.20; H15 -1.37 2.34 2.68; H16 -0.71 2.25 0.88; H17 -0.65 3.96 2.50; Al(s) -0.11 -0.34 0.25; Al(s) 1.55 2.12 0.11; Al(s) -0.96 3.83 0.08"}}, "run_times": ["a search for a fragment's poses with the learned potential PET-MAD (101 atoms): 904 s on 16 vCPUs (AMD EPYC).", "a search for a step's saddles with the learned potential PET-MAD (101 atoms): 1,704 s on 16 vCPUs (AMD EPYC).", "rev-vdW-DF2 search for a saddle and its ends in our DFT code, with the learned potential PET-MAD choosing the steps (101 atoms): 753 s on 16 vCPUs (AMD EPYC).", "rev-vdW-DF2 relaxation of a slab in our DFT code (84 atoms): 28 s on 16 vCPUs (AMD EPYC).", "rev-vdW-DF2 single point on a slab in our DFT code, with a search for lower electronic states, 3 runs (84 to 101 atoms): 16 to 341 s each on 16 vCPUs (AMD EPYC).", "r²SCAN+rVV10 single point on a slab in our DFT code, with a search for lower electronic states, 2 runs (84 to 101 atoms): 105 to 169 s each on 16 vCPUs (AMD EPYC).", "optB88-vdW single point on a slab in our DFT code, with a search for lower electronic states, 2 runs (84 to 101 atoms): 30 to 72 s each on 16 vCPUs (AMD EPYC).", "RPBE single point on a slab in our DFT code, with a search for lower electronic states, 2 runs (84 to 101 atoms): 25 to 43 s each on 16 vCPUs (AMD EPYC).", "searches for saddles and their ends with a learned potential, and not DFT (101 atoms): 24 s on one shared H100.", "rev-vdW-DF2 force constants of an adsorbate by finite differences in our DFT code, 3 runs (101 atoms): 461 to 947 s each on 16 vCPUs (AMD EPYC)."]}